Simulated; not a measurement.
{"material": "ZrO2 with Y on 6.25% of the cation sites, compensating vacancies on 1.56% of the O sites and uncompensated vacancies on 3.12% of the O sites, stress-free", "series": ["ZrO2 with 2 Y on cation sites, 1 anion vacancy and n uncompensated anion vacancies, in a cell of 32 formula units, stress-free: the number n changes", "Fluorite oxides with 2 Y on cation sites, 1 anion vacancy and 2 uncompensated anion vacancies, in a cell of 32 formula units, stress-free: the host changes", "ZrO2 with 2 X on cation sites, 1 anion vacancy and 2 uncompensated anion vacancies, in a cell of 32 formula units, stress-free: the element X changes"], "method": "Plane-wave PAW DFT in our DFT code, with static nuclei, in a neutral periodic cell of 32 formula units, Zr30Y2O61. Structures were searched with the learned potential PET-MAD, which also proposed the steps, and relaxed on r²SCAN+rVV10's forces at the k-point (¼, ¼, ¼). Values in r²SCAN, PBEsol and LDA are each relaxed again in that functional, on its own lattice, and HSE06's are single points on the r²SCAN+rVV10 structures. Energies, gaps and charges are taken on four k-points that include Γ, after a search for lower electronic states, which also tries spin in the main method, and in the others if the gap is narrow. A gap is between the last filled and the first empty level there, a defect's included. The smooth cutoff is centred at 570 eV, or 510 eV in HSE06. The cell's edges are free and its angles held, but for the monoclinic phase's own. The polar phase's long axis is a, its polar and spacer layers alternate along b, and its polar axis is c. Space groups are those of the pure oxides. Each phase was tested for a plateau by relaxing its atoms further, towards 0.001 eV/Å, and then its cell if they moved, and any fall of over 0.5 meV per formula unit was kept. The cations are in one fixed quasi-random arrangement. VASP 6.6.1 repeated the r²SCAN+rVV10 points at (¼, ¼, ¼) and 600 eV. Coordinations are Hoppe's effective ones, with their weighted bond lengths. PET-MAD tried each compensating vacancy or guest anion on each site in turn, separately in each stress-free phase. Uncompensated vacancies were put in one at a time, and r²SCAN+rVV10 tried each on every distinct site of each stress-free phase. The search for the tetragonal phase leans against forms in which Hf and Zr lose their eighth bond, and of two searches for a sevenfold phase, one that keeps it whole is preferred to one that half collapses. Two cells' levels are lined up by the mean electrostatic potential at their O atoms. There is no vibrational, surface or interface energy.", "known_errors": ["The checks against measurements give mean differences, for r²SCAN+rVV10 unless another method is named. Our marks were set beforehand. A value's is in brackets, and changes between compositions or stresses have to be within 50% of their size, with 80% going the right way.", "The polar phase's lattice constants, against measured ones of HfO2 with Ce, Y or Zr and of ZrO2: 0.6% off on 16 values (mark 1%). This met our marks.", "The HSE06 gap, against a film of Hf0.5Zr0.5O2: 6% too high on 1 value (mark 10%). This met our marks.", "The tetragonal phase's energy over the monoclinic's at 0 K, against the heats of that change in hot HfO2 and ZrO2: 28% too high on 2 values (mark 30%); the change is 98% off. This missed our marks.", "Whether the dopants with which one lab found a high remanent polarisation (Y, La, Sr, Ba, Nd, Sm and Er) favour polar over monoclinic HfO2, at 6.25%, more than those with a low one (Al, Ga, In, Mg, Co and Ni): 42 of 42 pairs go the right way. This met our marks. The order within either group wasn't tested.", "Which way HfO2's phases move with more Y, Sr, Ba, Mg or Ce, against experiment: 5 of 6 go the right way. This met our marks. The wrong one is Mg's.", "Other dopants weren't checked, nor the effects of vacancies or strain.", "VASP's r²SCAN+rVV10 differs by 6% on 23 energies (of 36 meV per formula unit on average).", "In undoped crystals, on 33 energies (of 47 meV per formula unit on average), the differences from the RPA are 6% for r²SCAN+rVV10, 33% for r²SCAN, 13% for PBEsol, 35% for LDA and 50% for HSE06.", "A doped cell's stress-free phases are searched twice, the second time harder. So a lower form may remain.", "Another quasi-random arrangement of the dopants changed 84 energies between phases by 24% on average, and 28 meV per formula unit at most."], "energy_over_the_polar_phase_meV_per_formula_unit": {"monoclinic (P2₁/c)": {"r²SCAN+rVV10": -13.4, "r²SCAN": -30.6, "PBEsol": -32.3, "LDA": -17.2, "HSE06": -44.3, "r²SCAN+rVV10 in VASP": -13.8, "methods_agree_on_the_sign": "yes"}, "antipolar orthorhombic (Pbca)": {"r²SCAN+rVV10": -6.4, "r²SCAN": -3.0, "PBEsol": -5.0, "LDA": -6.8, "HSE06": -0.3, "r²SCAN+rVV10 in VASP": -6.3, "methods_agree_on_the_sign": "too close to tell"}, "tetragonal (P4₂/nmc)": {"r²SCAN+rVV10": -14.7, "r²SCAN": -8.8, "PBEsol": -13.9, "LDA": -32.8, "HSE06": -8.5, "r²SCAN+rVV10 in VASP": -14.9, "methods_agree_on_the_sign": "yes"}}, "lowest_of_these": {"r²SCAN+rVV10": "tetragonal or monoclinic (within 2 meV)", "r²SCAN": "monoclinic", "PBEsol": "monoclinic", "LDA": "tetragonal", "HSE06": "monoclinic", "r²SCAN+rVV10 in VASP": "tetragonal or monoclinic (within 2 meV)"}, "changes": {"from": "ZrO2 with Y on 6.25% of the cation sites and compensating vacancies on 1.56% of the O sites, stress-free", "the monoclinic (P2₁/c) phase's energy over the polar phase's, in meV per formula unit": {"r²SCAN+rVV10": 11.9, "r²SCAN": 11.7, "PBEsol": 11.5, "LDA": 12.0, "HSE06": 12.6, "methods_agree_on_the_sign": "yes"}, "the antipolar orthorhombic (Pbca) phase's energy over the polar phase's, in meV per formula unit": {"r²SCAN+rVV10": 2.3, "r²SCAN": 2.2, "PBEsol": 1.5, "LDA": 1.5, "HSE06": 2.4, "methods_agree_on_the_sign": "too close to tell"}, "the tetragonal (P4₂/nmc) phase's energy over the polar phase's, in meV per formula unit": {"r²SCAN+rVV10": -11.9, "r²SCAN": -12.7, "PBEsol": -11.5, "LDA": -9.9, "HSE06": -12.9, "methods_agree_on_the_sign": "yes"}, "the polar phase's gap, in eV": {"r²SCAN+rVV10": -2.56, "r²SCAN": -2.61, "PBEsol": -2.42, "LDA": -2.47, "HSE06": -3.04, "methods_agree_on_the_sign": "yes"}, "the polar phase's last filled and first empty levels, in eV": {"HSE06": [3.22, 0.18]}}, "phases": {"polar orthorhombic (Pca2₁)": {"search": "The last vacancy had 62 distinct sites, and r²SCAN+rVV10 refined 6.", "r²SCAN+rVV10": {"a_b_c_A": [5.268, 5.071, 5.1], "volume_per_cation_site_A3": 34.06, "by_element": {"Y": {"coordination": 6.2, "bond_A": 2.278, "bader_charge_e": 2.18}, "Zr": {"coordination": 6.4, "bond_A": 2.142, "bader_charge_e": 2.61}, "O": {"coordination": 3.4, "bond_A": 2.147, "bader_charge_e": -1.35}}, "mean_anion_shifts_from_fluorite_A": {"tetragonal_along_a": 0.346, "polar_along_c": 0.266, "antipolar_along_c": 0.265}, "rms_shift_from_the_pure_phase_A": 0.13}, "r²SCAN": {"a_b_c_A": [5.283, 5.083, 5.114]}, "PBEsol": {"a_b_c_A": [5.252, 5.059, 5.086]}, "LDA": {"a_b_c_A": [5.208, 5.024, 5.046]}, "gap_eV": {"r²SCAN+rVV10": 1.17, "r²SCAN": 1.2, "PBEsol": 0.92, "LDA": 0.84, "HSE06": 1.79}, "lowest_sites_found": [{"what": "anion vacancy", "bonded_sites": ["Y", "Zr", "Zr"], "nearest_dopant_A": 2.0, "nearest_vacancy_A": 3.4}, {"what": "anion vacancy", "bonded_sites": ["Y", "Zr", "Zr", "Zr"], "nearest_dopant_A": 2.2, "nearest_vacancy_A": 3.4}, {"what": "anion vacancy", "bonded_sites": ["Zr", "Zr", "Zr", "Zr"], "nearest_dopant_A": 5.6, "nearest_vacancy_A": 4.2}]}, "monoclinic (P2₁/c)": {"search": "The last vacancy had 62 distinct sites, and r²SCAN+rVV10 refined 6.", "r²SCAN+rVV10": {"a_b_c_A": [5.31, 5.165, 5.224], "angles_deg": [90.0, 90.0, 99.0], "volume_per_cation_site_A3": 35.37, "by_element": {"Y": {"coordination": 6.8, "bond_A": 2.269, "bader_charge_e": 2.24}, "Zr": {"coordination": 6.3, "bond_A": 2.135, "bader_charge_e": 2.59}, "O": {"coordination": 3.4, "bond_A": 2.142, "bader_charge_e": -1.35}}}, "r²SCAN": {"a_b_c_A": [5.348, 5.187, 5.217], "angles_deg": [90.0, 90.0, 99.3]}, "PBEsol": {"a_b_c_A": [5.308, 5.16, 5.207], "angles_deg": [90.0, 90.0, 99.5]}, "LDA": {"a_b_c_A": [5.251, 5.117, 5.179], "angles_deg": [90.0, 90.0, 99.3]}, "gap_eV": {"r²SCAN+rVV10": 1.49, "r²SCAN": 1.52, "PBEsol": 1.2, "LDA": 1.12, "HSE06": 2.05}, "last_filled_and_first_empty_levels'_shifts_from_the_polar_phase_eV": {"HSE06": [-0.47, -0.21]}, "lowest_sites_found": [{"what": "anion vacancy", "bonded_sites": ["Zr", "Zr", "Zr"], "nearest_dopant_A": 3.6, "nearest_vacancy_A": 4.2}, {"what": "anion vacancy", "bonded_sites": ["Zr", "Zr", "Zr", "Zr"], "nearest_dopant_A": 4.6, "nearest_vacancy_A": 4.3}, {"what": "anion vacancy", "bonded_sites": ["Zr", "Zr", "Zr", "Zr"], "nearest_dopant_A": 3.9, "nearest_vacancy_A": 4.2}]}, "antipolar orthorhombic (Pbca)": {"search": "The last vacancy had 62 distinct sites, and r²SCAN+rVV10 refined 6.", "r²SCAN+rVV10": {"a_b_c_A": [5.26, 5.046, 5.095], "volume_per_cation_site_A3": 33.81, "by_element": {"Y": {"coordination": 6.1, "bond_A": 2.267, "bader_charge_e": 2.19}, "Zr": {"coordination": 6.5, "bond_A": 2.145, "bader_charge_e": 2.61}, "O": {"coordination": 3.4, "bond_A": 2.149, "bader_charge_e": -1.35}}}, "r²SCAN": {"a_b_c_A": [5.269, 5.06, 5.111]}, "PBEsol": {"a_b_c_A": [5.246, 5.035, 5.083]}, "LDA": {"a_b_c_A": [5.207, 5.0, 5.042]}, "gap_eV": {"r²SCAN+rVV10": 1.24, "r²SCAN": 1.3, "PBEsol": 0.98, "LDA": 0.93, "HSE06": 1.85}, "last_filled_and_first_empty_levels'_shifts_from_the_polar_phase_eV": {"HSE06": [-0.15, -0.09]}, "lowest_sites_found": [{"what": "anion vacancy", "bonded_sites": ["Y", "Zr", "Zr"], "nearest_dopant_A": 2.0, "nearest_vacancy_A": 3.4}, {"what": "anion vacancy", "bonded_sites": ["Y", "Zr", "Zr", "Zr"], "nearest_dopant_A": 2.2, "nearest_vacancy_A": 3.4}, {"what": "anion vacancy", "bonded_sites": ["Zr", "Zr", "Zr", "Zr"], "nearest_dopant_A": 5.7, "nearest_vacancy_A": 4.3}]}, "tetragonal (P4₂/nmc)": {"search": "The last vacancy had 62 distinct sites, and r²SCAN+rVV10 refined 6.", "r²SCAN+rVV10": {"a_b_c_A": [5.17, 5.091, 5.102], "volume_per_cation_site_A3": 33.57, "by_element": {"Y": {"coordination": 7.8, "bond_A": 2.318, "bader_charge_e": 2.26}, "Zr": {"coordination": 6.6, "bond_A": 2.156, "bader_charge_e": 2.62}, "O": {"coordination": 3.5, "bond_A": 2.165, "bader_charge_e": -1.36}}, "rms_shift_from_the_pure_phase_A": 0.14, "share_of_Hf_and_Zr_with_eight_bonds_of_those_that_vacancies_allow": 1}, "r²SCAN": {"a_b_c_A": [5.192, 5.102, 5.113]}, "PBEsol": {"a_b_c_A": [5.147, 5.078, 5.089]}, "LDA": {"a_b_c_A": [5.089, 5.04, 5.051]}, "gap_eV": {"r²SCAN+rVV10": 1.34, "r²SCAN": 1.37, "PBEsol": 1.03, "LDA": 0.96, "HSE06": 1.97}, "last_filled_and_first_empty_levels'_shifts_from_the_polar_phase_eV": {"HSE06": [0.04, 0.22]}, "lowest_sites_found": [{"what": "anion vacancy", "bonded_sites": ["Zr", "Zr", "Zr", "Zr"], "nearest_dopant_A": 4.2, "nearest_vacancy_A": 3.6}, {"what": "anion vacancy", "bonded_sites": ["Zr", "Zr", "Zr", "Zr"], "nearest_dopant_A": 4.0, "nearest_vacancy_A": 3.6}, {"what": "anion vacancy", "bonded_sites": ["Zr", "Zr", "Zr", "Zr"], "nearest_dopant_A": 4.0, "nearest_vacancy_A": 4.4}]}, "non-polar orthorhombic (Pbcn)": {"not_found": "The Pbcn phase wasn't found with fewer vacancies, so there was no cell to put these in."}}, "r²SCAN+rVV10_structure_of_the_polar_phase": {"cell_A": [[10.536, 0.0, 0.0], [0.0, 10.142, 0.0], [0.0, 0.0, 10.199]], "fractional_positions": {"Y": "0.0126 0.0050 0.0033; 0.2407 0.5125 0.2665", "Zr": "0.0153 0.0095 0.4978; 0.9833 0.2464 0.2483; 0.9823 0.2416 0.7510; 0.0179 0.5082 0.0016; 0.0114 0.5097 0.5035; 0.9854 0.7412 0.2489; 0.9843 0.7402 0.7500; 0.2368 0.0143 0.2520; 0.2327 0.0049 0.7458; 0.2607 0.2327 0.9846; 0.2625 0.2412 0.5024; 0.2326 0.5088 0.7482; 0.2647 0.7414 0.9988; 0.2627 0.7453 0.4995; 0.5139 0.0077 0.0052; 0.5142 0.0048 0.5001; 0.5101 0.2396 0.2668; 0.4858 0.2408 0.7514; 0.5147 0.5099 0.9947; 0.5092 0.5080 0.4957; 0.4832 0.7444 0.2484; 0.4836 0.7419 0.7474; 0.7400 0.0064 0.2489; 0.7339 0.0074 0.7515; 0.7649 0.2440 0.0000; 0.7661 0.2402 0.5013; 0.7302 0.5095 0.2441; 0.7331 0.5093 0.7470; 0.7673 0.7393 0.9949; 0.7641 0.7441 0.5005", "O": "0.1430 0.1499 0.1270; 0.1163 0.1503 0.3746; 0.1318 0.1450 0.6228; 0.1213 0.1473 0.8680; 0.0773 0.4038 0.1761; 0.1723 0.4079 0.4495; 0.0620 0.4124 0.6878; 0.1872 0.4098 0.9329; 0.1298 0.6538 0.1243; 0.1140 0.6471 0.3807; 0.1329 0.6440 0.6275; 0.1159 0.6397 0.8748; 0.0719 0.9129 0.1993; 0.1905 0.9216 0.4359; 0.0657 0.9088 0.6761; 0.1875 0.9029 0.9206; 0.3879 0.1418 0.1286; 0.3789 0.1135 0.3778; 0.3842 0.1083 0.6260; 0.3666 0.0997 0.8750; 0.4016 0.3697 0.3859; 0.3185 0.3413 0.6751; 0.4273 0.3428 0.9253; 0.3864 0.6055 0.1287; 0.3811 0.6052 0.6179; 0.3655 0.6076 0.8722; 0.3228 0.8541 0.1707; 0.4336 0.8367 0.4291; 0.3199 0.8401 0.6805; 0.4388 0.8390 0.9311; 0.6410 0.1457 0.1349; 0.6338 0.1412 0.6218; 0.6117 0.1432 0.8792; 0.5628 0.4064 0.1636; 0.6569 0.3792 0.4036; 0.5657 0.4039 0.6681; 0.6789 0.4069 0.9199; 0.6341 0.6452 0.1229; 0.6070 0.6348 0.3725; 0.6313 0.6411 0.6203; 0.6173 0.6444 0.8710; 0.5664 0.9164 0.1839; 0.6822 0.9113 0.4282; 0.5678 0.9080 0.6810; 0.6832 0.9126 0.9340; 0.8820 0.1150 0.1310; 0.8619 0.1086 0.3778; 0.8843 0.1054 0.6256; 0.8591 0.1129 0.8724; 0.8190 0.3493 0.1733; 0.9239 0.3474 0.4245; 0.8162 0.3433 0.6739; 0.9344 0.3392 0.9313; 0.8832 0.6051 0.1244; 0.8580 0.6071 0.3747; 0.8807 0.6086 0.6249; 0.8653 0.5982 0.8732; 0.8215 0.8419 0.1730; 0.9321 0.8413 0.4307; 0.8146 0.8406 0.6782; 0.9288 0.8298 0.9219"}}, "run_times": ["one phase's search with PET-MAD, and its r²SCAN+rVV10 relaxations in our DFT code, 5 runs (95 atoms): 616 to 1,074 s each on 4 vCPUs (AMD EPYC).", "one phase's search with PET-MAD, and its r²SCAN+rVV10 relaxations in our DFT code, 5 runs (95 atoms): 674 to 1,140 s each on 8 vCPUs (AMD EPYC).", "r²SCAN+rVV10 single points in our DFT code with a vacancy on each distinct site, and relaxations with steps from PET-MAD, 8 runs (93 to 94 atoms): 1,576 to 2,028 s each on 8 vCPUs (AMD EPYC).", "tighter r²SCAN+rVV10 relaxations of the phases in our DFT code, 4 runs (93 atoms): 66 to 109 s each on 8 vCPUs (AMD EPYC, Intel Xeon).", "r²SCAN+rVV10 single points in our DFT code, with a search for lower electronic states and Bader charges (93 atoms): 1,667 s on 16 vCPUs (AMD EPYC).", "the phases, bands and saddle relaxed again in r²SCAN, in our DFT code, with steps from PET-MAD (93 atoms): 8,147 s on 8 vCPUs (AMD EPYC).", "tighter r²SCAN relaxations of the phases in our DFT code (93 atoms): 345 s on 8 vCPUs (Intel Xeon).", "r²SCAN single points in our DFT code, with a search for lower electronic states (93 atoms): 649 s on 16 vCPUs (AMD EPYC).", "the phases, bands and saddle relaxed again in PBEsol, in our DFT code, with steps from PET-MAD (93 atoms): 10,817 s on 8 vCPUs (AMD EPYC).", "tighter PBEsol relaxations of the phases in our DFT code (93 atoms): 238 s on 8 vCPUs (AMD EPYC).", "PBEsol single points in our DFT code, with a search for lower electronic states (93 atoms): 394 s on 16 vCPUs (AMD EPYC).", "the phases, bands and saddle relaxed again in LDA, in our DFT code, with steps from PET-MAD (93 atoms): 6,667 s on 8 vCPUs (AMD EPYC).", "tighter LDA relaxations of the phases in our DFT code (93 atoms): 456 s on 8 vCPUs (Intel Xeon).", "LDA single points in our DFT code, with a search for lower electronic states (93 atoms): 280 s on 16 vCPUs (AMD EPYC).", "HSE06 single points in our DFT code, with a search for lower electronic states (93 atoms): 245 s on one H200."]}